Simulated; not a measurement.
{"formula": "NaTl2GaF6", "space_group": "Fm-3m", "property": "orbital make-up of the electronic states", "method": {"name": "r²SCAN, with Löwdin's projections of the states", "program": "our DFT code", "known_error": "In our tests on 61 crystals, our DFT code and VASP agreed within 0.05 eV on a centre and 1 point on a share nine times in ten, but another choice of orbitals often changes a share by 10 to 60% of itself, and typically moves a centre by 0.1 eV, or by 0.3 for an early metal's d and 0.7 for a metal's p."}, "notes": ["Our DFT code projects the states on free atoms' orbitals, made orthogonal by Löwdin's method, and our own script averages over energy, so counts and shares are approximate.", "A shell's centre is the mean energy of the middle 80% of its filled states, over all its element's atoms, and its marks are the means around their 10% and 90% points. Its count includes its share of the bonds, so a formally empty shell has one too.", "What a shell has below the lowest energy that is counted, as in the 2s bands of N, O and F, is left out, so its count can be short.", "Energies are from the valence-band top, and states are counted down to −12 eV, or −17 for Tl 6s and Ga 4s. A shell may have gaps between its marks, so its centre is a mean and needn't be a level. Weight in a distant band can pull a mark far out, and the centre too.", "The shares of the highest filled and the lowest empty state are means over any states that are degenerate with them. Those within 0.3 eV can differ, since a flatter band nearby can outweigh that state.", "The rest of the states lies in shells that aren't named, such as most elements' outer s, or in no orbital, as between the atoms. Most metals' empty p shells aren't projected on, so their neighbours' counts and shares take in part of that weight.", "These states are calculated without spin–orbit coupling, which would split Tl 6p.", "The remaining notes are on the crystal's structure and ground state.", "Without spin–orbit coupling, the gap in r²SCAN of a halide of Tl or Pb is typically about 10% too narrow.", "With spin–orbit coupling a gap in r²SCAN is usually too narrow, so it needn't be nearer the real one than the gap without."], "structure": {"cell": {"a": 8.404}, "sites": [["Na", "4a", 0, 0, 0], ["Tl", "8c", 0.25, 0.25, 0.25], ["Ga", "4b", 0.5, 0.5, 0.5], ["F", "24e", 0.2733, 0, 0]], "relaxed_in": "r²SCAN", "starting_structure": "a calculated one from the Materials Project"}, "values": {"filled_shells": {"Tl 6s": {"electrons_per_atom": 1.8, "centre_eV": -1.63, "lower_mark_eV": -4.3, "upper_mark_eV": -0.1}, "Tl 6p": {"electrons_per_atom": 0.4, "centre_eV": -2.93, "lower_mark_eV": -4.0, "upper_mark_eV": -1.7}, "Ga 4s": {"electrons_per_atom": 0.4, "centre_eV": -5.91, "lower_mark_eV": -6.1, "upper_mark_eV": -5.8}, "Ga 4p": {"electrons_per_atom": 0.6, "centre_eV": -4.18, "lower_mark_eV": -4.4, "upper_mark_eV": -3.7}, "F 2p": {"electrons_per_atom": 5.6, "centre_eV": -2.64, "lower_mark_eV": -4.5, "upper_mark_eV": -1.5}}, "shares_within_0.3_eV_of_the_valence_band_top_percent": {"Tl 6s": 57, "F 2p": 41, "Tl 6p": 1, "the rest": 1}, "shares_within_0.3_eV_of_the_conduction_band_bottom_percent": {"Tl 6p": 77, "F 2p": 7, "Ga 4s": 2, "Tl 6s": 1, "the rest": 13}, "shares_of_the_highest_filled_state_percent": {"Tl 6s": 50, "F 2p": 48, "Ga 4p": 1, "the rest": 1}, "shares_of_the_lowest_empty_state_percent": {"Tl 6p": 78, "F 2p": 6, "Ga 4s": 2, "the rest": 14}}, "ground_state": {"method": "r²SCAN", "program": "our DFT code", "energy_above_hull_meV_per_atom": 0, "magnetic_order": "none"}, "run_times": {"this_property": ["Our DFT code, r²SCAN single point with density of states (10 atoms, 5×5×5 k-mesh, 12×12×12 k-mesh for the density of states): 6 s on 16 vCPUs (Intel Xeon)."]}}